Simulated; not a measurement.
{"formula": "PtRhF6", "space_group": "P-1", "property": "band gap", "method": {"name": "HSE06, without phonons or spin–orbit coupling", "program": "dft", "known_error": "In our one test on a magnet of a 4d or 5d metal HSE06's gap was about 2 eV wider than the measured one, and in 44 magnetic insulators of 3d metals it missed by 0.7 eV on average."}, "notes": ["Whether the gap is direct is judged in the zone of the magnetic cell, which is 4 times as large as the crystal's primitive cell and folds its bands.", "Spin–orbit coupling, which is left out, may change this gap.", "The remaining notes are on the crystal's structure and ground state.", "The magnetic orders were compared without spin–orbit coupling, which is strong on Pt, and can change which is lowest.", "r²SCAN can choose the wrong magnetic order, or give one to a crystal that really has none."], "caution": "The crystal's structure or ground state is in some doubt; see the notes after the results.", "values": {"band_gap_eV": 2.15, "gap_type": "indirect", "least_direct_gap_eV": 2.25, "band_gap_with_spin_orbit_eV": null, "sizes_of_the_largest_moments_within_atomic_spheres_μB": {"Pt": 0.56}}, "structure": {"cell": {"a": 4.894, "b": 4.965, "c": 5.338, "alpha": 65.05, "beta": 89.81, "gamma": 60.94}, "sites": [["Pt", "1a", 0, 0, 0], ["Rh", "1f", 0.5, 0, 0.5], ["F", "2i", 0.0896, 0.165, 0.2525], ["F", "2i", 0.2473, 0.1705, 0.7502], ["F", "2i", 0.4338, 0.4654, 0.2641]], "relaxed_in": "r²SCAN", "starting_structure": "a calculated one from the Alexandria database"}, "ground_state": {"method": "r²SCAN", "program": "dft", "energy_above_hull_meV_per_atom": 36, "band_gap_eV": 0.68, "band_gap_with_spin_orbit_eV": 0.67, "magnetic_order": "antiferromagnetic", "kind_of_order_is_decided_in_this_method": false}, "notes_on_the_results": {"notes": ["HSE06 with spin–orbit coupling isn't set up here for magnets. The change that the coupling makes in r²SCAN would leave a gap of 2.14 eV, but what it does to this partly filled shell there needn't hold in HSE06.", "The remaining notes are on the crystal's structure and ground state.", "The crystal's relaxation began in space group R-3 with 8 atoms in the primitive cell, and didn't keep that symmetry.", "The magnetic order is undecided, since the states that were compared may fill their orbitals differently.", "Against the structure on which the magnetic orders were first compared, the lowest one's relaxation strains the crystal by up to 3.7% and shifts atoms by up to 0.12 Å."]}, "run_times": {"this_property": ["HSE06 single point with band energies (32 atoms, 18 k-points, bands at 7 k-points, spin-polarised): 1.9 min on 16 vCPUs (AMD EPYC)."]}}